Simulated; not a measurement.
{"formula": "NaPrTe2", "space_group": "Fd-3m", "property": "point defect", "of": {"defect": "N on Te's site"}, "method": {"name": "HSE06 supercell at one k-point, with the atoms held where r²SCAN+rVV10 left them after a search in PBEsol, and corrected for its size", "program": "VASP 6.6.1, with our DFT code for the band gap and the permittivities, and pydefect 0.10.1 for the correction"}, "notes": ["Charges from +1 to −1 were calculated, in a supercell of 64 atoms whose images lie 12.9 Å apart. There, at one mean-value k-point, away from Γ, VASP relaxed ten defect structures with PBEsol, and then, with r²SCAN+rVV10, the best at each charge that the defect held. A relaxation stops, often at its first step in the second functional, once it is predicted to gain under 4 meV more in the first or 8 meV in the second, and that gain is counted. One that runs out of steps may have up to 50 meV left. The size correction (after Kumagai and Oba) uses a static permittivity of 15.7.", "The remaining notes are on the crystal's structure and ground state.", "Pr is calculated as trivalent, with its 4f electrons held in the core, so their moment and levels are left out. Its PAW file is pslibrary's, regenerated with an added f projector that was set by agreement with VASP.", "The gap in r²SCAN+rVV10 is typically 20 to 30% too narrow, by our tests.", "With spin–orbit coupling a gap in r²SCAN+rVV10 is usually too narrow, so it needn't be nearer the real one than the gap without.", "The ground state's values with spin–orbit coupling are our DFT code's without it, plus the changes that VASP finds in r²SCAN, since our DFT code can't add it with our PAW files that hold 4f electrons in the core."], "caution": "Some of these results are doubtful; see the notes after them.", "structure": {"origin_choice": 2, "cell": {"a": 12.869}, "sites": [["Na", "16c", 0, 0, 0], ["Pr", "16d", 0.5, 0.5, 0.5], ["Te", "32e", 0.2516, 0.2516, 0.2516]], "relaxed_in": "r²SCAN+rVV10", "starting_structure": "a measured one from the Crystallography Open Database"}, "values": {"host_band_gap_eV": 1.62, "stable_charges": [1, -1], "further_charges_may_be_stable": true, "transition_levels": [{"charges": "+1/-1", "above_valence_band_eV": 0.08, "below_conduction_band_eV": 1.55}]}, "ground_state": {"method": "r²SCAN+rVV10", "program": "our DFT code", "energy_above_hull_meV_per_atom": 0, "magnetic_order_without_4f_moments": "none"}, "notes_on_the_results": {"notes": ["VASP then ran HSE06 on three of the defect's structures and on the perfect cell, with the atoms held. Those are the states that were stable in r²SCAN or might become so, and the hybrid hasn't tested any other charge. The valence-band top is the perfect cell's highest level, moved by r²SCAN's step from its k-point to the true top, and the gap of 1.6 eV is HSE06's by our DFT code. These values leave out spin–orbit coupling, which narrows the ground state's gap by 0.29 eV. The 4f electrons of Pr are held in the core, so any band edge, level or trapping that they would bring is left out.", "As the Fermi level rises through the gap, the defect's charge goes from +1 to −1. (+1/−1) lies 0.08 eV above the valence-band top and 1.55 eV below the conduction-band bottom. It takes more than one electron at once, but there the charge 0 lies 0.03 eV higher by a hydrogen-like estimate, so near that a negative U isn't shown.", "Counting from the valence-band top, the study from r²SCAN+rVV10's energies, in the same gap, has (0/−1) shallow, about 0.046 eV from the valence-band top by a hydrogen-like model.", "At a charge of −1, it has 3 Pr at 2.29 Å, where Te had 3 Pr at 3.20 Å and 3 Na at 3.24 Å (of which 3 Na are now 4.24 Å away), and lies 1.1 Å off the site. At a charge of +1, it has 1 Te at 2.13 Å and 2 Pr at 2.28 Å, where Te had 3 Pr at 3.20 Å and 3 Na at 3.24 Å (of which 3 Na are now 4.09 to 5.49 Å away and 1 Pr is now 4.24 Å away), and lies 2.5 Å off the site.", "In HSE06 some of the charge is in a band at a charge of 0, so that state is left out.", "At a charge of +1 it has moved so far that it is really an interstitial beside a vacancy. Only the nearest neighbours are listed, so longer bonds may be left out.", "A charge of 0 came out stable in r²SCAN, and here its energy is only an estimate, so the level that skips it may be false.", "The level (+1/−1) lies so near the valence-band top that the charge +1 may not be stable.", "The remaining notes are on the crystal's structure and ground state.", "The ground state's band edges weren't searched for again with spin–orbit coupling, so its gap with that may be too wide."], "on_the_method": {"known_error": "Only two deep acceptors' levels were checked, which were 0.06 and 0.13 eV deeper than measured."}}, "run_times": {"this_property": ["Our DFT code, r²SCAN single point, 2 runs (16 atoms): 5 s (16 k-points) and 10 s (4×4×4 k-mesh) on 4 vCPUs.", "Our DFT code, r²SCAN single point with band energies, 3 runs (16 atoms): from 9 s (16 k-points, bands at 2 k-points) to 35 s (16 k-points, bands at 22 k-points) on 4 vCPUs (Intel Xeon), summing to 59 s.", "Our DFT code, HSE06 single point (16 atoms, 3×3×3 k-mesh): 66 s on 16 vCPUs (Intel Xeon).", "Our DFT code, r²SCAN DFPT Γ-point phonons, permittivity and Born charges with their ground state (16 atoms, 4×4×4 k-mesh, 6×6×6 k-mesh for the field's response in a reduced basis): 2.1 min on one H100 GPU.", "pydefect, finite-size charge corrections, 12 runs: 2 s each on 4 vCPUs, summing to 24 s.", "Its runs, timed or not, include those on the perfect crystal, and the semilocal search for the defect's structures."]}}